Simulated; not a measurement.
{"material": "amorphous Ti₀.₉Al₀.₁O₁.₉₅ on Si", "family": "amorphous insulators on silicon, germanium and other cubic channels", "design": {"channel": "Si", "host": "Ti", "guest": "Al", "share": 0.1, "nitrogen": 0}, "what": "one periodic stack of amorphous Ti₀.₉Al₀.₁O₁.₉₅ and Si(001), with two interfaces", "formula": "Al4Ti36O94Si88", "method": "A stack is periodic, with two abrupt interfaces on Si(001), and has no native oxide, interlayer, hydrogen or fixed charge. The insulator has just enough extra anions to take the electrons of the faces' cut bonds. The insulator was melted and quenched between the faces by the learned potential PET-MAD, with every mass set to 25 u, under restraints that keep the channel whole, its back bonds free of anions, the anions apart and the film unpolarised. Then r²SCAN relaxed it for up to about eight steps at one k-point, with the channel's inner planes held, and lined up the two sides by the potentials at their atoms. The insulator's edges are medians over 6 cells of the glass alone, which PET-MAD quenched and r²SCAN relaxed. They are from PBE0 with 1/ε∞ of exact exchange, in one snapshot of PET-MAD's zero-point and 300 K vibrations. The channel's edges are HSE06's at r²SCAN's lattice, with the valence edge raised as spin–orbit coupling raises r²SCAN's. The code is our DFT code, but for the channel's lattice and spin–orbit shift and the glass's ε∞, which are VASP's.", "check_against_measurements": {"summary": "This method failed its check, against internal photoemission from one group on 12 channels and photoemission from seven groups on silicon. Between channels, a change in the insulator's conduction edge over the channel's valence edge was 0.68 eV off (root mean square), where 0.5 was allowed and predicting no change gives 0.70. A change of insulator was 0.69 eV off for electrons, against 0.64, and 0.87 for holes, against 0.92. Without silica, both were about twice as far off as predicting no change. Against internal photoemission, the conduction edges of insulators other than silica lay 0.5 eV too low on silicon, on average, and 0.5 eV too high on germanium. Barriers for holes were 0.7 eV too high on average, and Al₂O₃'s and HfO₂'s on silicon 0.9 to 2.3 eV too high. Nine of the alloy channels weren't compared, SiGe among them. The channel's gap, which the barrier for electrons subtracts, is unchecked, as are the density, the permittivity and the bonds.", "properties": {}}, "caveats": ["The potential feels no long-range field, and it sets where the ions near the interface end up, and so the interface's dipole. Melting eight pairs again in r²SCAN moved their mean barriers by up to 0.7 eV, and the standard errors leave that out.", "A stack has a gap if r²SCAN gives it over 0.3 eV at its one k-point. The others are averaged in, and the mean is unsound if they are the majority.", "By our own rule, a cell is partly crystallised if its cations' strongest Bragg peak is over half a perfect crystal's. Glassy ones have 0.15 to 0.4 of it, and some lie between.", "The hybrid's gaps of these glasses can miss those of real films by about 2 eV either way. Silica's is 9.9 eV against a measured 8.9 (Afanas'ev and Stesmans, 2000)."], "against_photoemission": "This very pair wasn't compared. In the check's TiO₂ on Si, the barrier for holes is 1.13 eV above one group's measured value. This design may miss by another amount.", "this_stack": {"electron_barrier_ev": 0.334, "hole_barrier_ev": 3.304, "r2scan_gap_at_one_k_point_ev": 0.427}, "mean_of_all_stacks": {"electron_barrier_ev": 0.201, "hole_barrier_ev": 3.436, "percent_with_a_gap": 50.0}, "partly_crystallised": false, "strongest_bragg_peak_of_the_cations": 0.237, "mean_atom_of_the_channel_faces": {"bonds_to_insulator_anions": 2.0, "bonds_to_insulator_cations": 0.0, "bonds_along_the_face": 0.0, "share_with_under_four_bonds": 0.0}, "largest_force_left_ev_angstrom": 0.046, "quench_ps": 14.1, "structure_from_learned_potential": {"lattice_angstrom": [[10.88, 0.0, 0.0], [0.0, 10.88, 0.0], [0.0, 0.0, 30.417]], "sites_fractional": [["Si", 0.9704, 0.9794, 0.4538], ["Si", 0.2613, 0.2664, 0.4376], ["Si", 0.9851, 0.4686, 0.4495], ["Si", 0.2685, 0.7711, 0.4477], ["Si", 0.4658, 0.9833, 0.4463], ["Si", 0.7677, 0.273, 0.4493], ["Si", 0.4707, 0.4737, 0.4413], ["Si", 0.7627, 0.7668, 0.4593], ["Si", 0.117, 0.3756, 0.3977], ["Si", 0.3681, 0.1181, 0.398], ["Si", 0.1183, 0.8769, 0.4065], ["Si", 0.3705, 0.6281, 0.4013], ["Si", 0.6268, 0.374, 0.402], ["Si", 0.8702, 0.1221, 0.406], ["Si", 0.6231, 0.8722, 0.4085], ["Si", 0.8723, 0.6243, 0.4103], ["Si", 0.9941, 0.2425, 0.3575], ["Si", 0.2401, 0.994, 0.3569], ["Si", 0.9968, 0.747, 0.3612], ["Si", 0.2473, 0.5023, 0.3564], ["Si", 0.501, 0.2474, 0.3574], ["Si", 0.7457, 0.9977, 0.3604], ["Si", 0.503, 0.7504, 0.3591], ["Si", 0.7517, 0.5042, 0.3596], ["Si", 0.125, 0.125, 0.313], ["Si", 0.375, 0.375, 0.313], ["Si", 0.125, 0.625, 0.313], ["Si", 0.375, 0.875, 0.313], ["Si", 0.625, 0.125, 0.313], ["Si", 0.875, 0.375, 0.313], ["Si", 0.625, 0.625, 0.313], ["Si", 0.875, 0.875, 0.313], ["Si", 0.0, 0.0, 0.2683], ["Si", 0.25, 0.25, 0.2683], ["Si", 0.0, 0.5, 0.2683], ["Si", 0.25, 0.75, 0.2683], ["Si", 0.5, 0.0, 0.2683], ["Si", 0.75, 0.25, 0.2683], ["Si", 0.5, 0.5, 0.2683], ["Si", 0.75, 0.75, 0.2683], ["Si", 0.125, 0.375, 0.2235], ["Si", 0.375, 0.125, 0.2235], ["Si", 0.125, 0.875, 0.2235], ["Si", 0.375, 0.625, 0.2235], ["Si", 0.625, 0.375, 0.2235], ["Si", 0.875, 0.125, 0.2235], ["Si", 0.625, 0.875, 0.2235], ["Si", 0.875, 0.625, 0.2235], ["Si", 0.0, 0.25, 0.1788], ["Si", 0.25, 0.0, 0.1788], ["Si", 0.0, 0.75, 0.1788], ["Si", 0.25, 0.5, 0.1788], ["Si", 0.5, 0.25, 0.1788], ["Si", 0.75, 0.0, 0.1788], ["Si", 0.5, 0.75, 0.1788], ["Si", 0.75, 0.5, 0.1788], ["Si", 0.125, 0.125, 0.1341], ["Si", 0.375, 0.375, 0.1341], ["Si", 0.125, 0.625, 0.1341], ["Si", 0.375, 0.875, 0.1341], ["Si", 0.625, 0.125, 0.1341], ["Si", 0.875, 0.375, 0.1341], ["Si", 0.625, 0.625, 0.1341], ["Si", 0.875, 0.875, 0.1341], ["Si", 0.9995, 0.9999, 0.0903], ["Si", 0.2536, 0.247, 0.0894], ["Si", 0.0045, 0.4946, 0.088], ["Si", 0.2547, 0.7444, 0.0879], ["Si", 0.5009, 0.9987, 0.0886], ["Si", 0.7515, 0.2507, 0.0868], ["Si", 0.5037, 0.4963, 0.0885], ["Si", 0.7483, 0.7513, 0.0906], ["Si", 0.1289, 0.3637, 0.0424], ["Si", 0.3815, 0.126, 0.0438], ["Si", 0.1233, 0.8712, 0.0473], ["Si", 0.3824, 0.6181, 0.0415], ["Si", 0.6244, 0.3732, 0.0406], ["Si", 0.8802, 0.1235, 0.043], ["Si", 0.6235, 0.8722, 0.0438], ["Si", 0.8752, 0.6262, 0.0482], ["Si", 0.0312, 0.2124, 0.9956], ["Si", 0.2381, 0.0071, 0.0053], ["Si", 0.9771, 0.7688, 0.0032], ["Si", 0.2807, 0.4639, 0.0002], ["Si", 0.4889, 0.2578, 0.9925], ["Si", 0.7704, 0.9784, 0.0014], ["Si", 0.5276, 0.7255, 0.9961], ["Si", 0.7385, 0.5243, 0.0018], ["O", 0.5375, 0.3338, 0.7236], ["Ti", 0.1158, 0.2527, 0.6182], ["O", 0.2572, 0.3302, 0.6473], ["O", 0.1222, 0.632, 0.5758], ["O", 0.4068, 0.4626, 0.6111], ["O", 0.8284, 0.9858, 0.5733], ["Ti", 0.1976, 0.3245, 0.5337], ["Ti", 0.6795, 0.4698, 0.6248], ["O", 0.282, 0.4738, 0.5323], ["O", 0.6451, 0.6338, 0.979], ["O", 0.6548, 0.8228, 0.7264], ["O", 0.8855, 0.6452, 0.6843], ["O", 0.6538, 0.5157, 0.684], ["O", 0.6343, 0.5046, 0.5649], ["Ti", 0.1841, 0.5133, 0.8998], ["O", 0.7538, 0.0014, 0.7777], ["Ti", 0.9913, 0.0059, 0.5603], ["O", 0.4563, 0.0048, 0.8993], ["O", 0.4945, 0.7684, 0.9451], ["O", 0.0244, 0.712, 0.9571], ["O", 0.2697, 0.2281, 0.5761], ["Ti", 0.3637, 0.8765, 0.9146], ["Ti", 0.568, 0.1779, 0.5259], ["O", 0.5674, 0.0624, 0.7172], ["O", 0.7559, 0.7791, 0.8118], ["O", 0.3164, 0.1956, 0.8075], ["O", 0.687, 0.0808, 0.6516], ["O", 0.0228, 0.8029, 0.8327], ["O", 0.8259, 0.6628, 0.9009], ["O", 0.7226, 0.5989, 0.7485], ["O", 0.5847, 0.3186, 0.6309], ["O", 0.0058, 0.4614, 0.8999], ["O", 0.8979, 0.4188, 0.7302], ["O", 0.1069, 0.1271, 0.8858], ["Ti", 0.8151, 0.1348, 0.8095], ["O", 0.8802, 0.0585, 0.7004], ["Ti", 0.7217, 0.6867, 0.6875], ["O", 0.9458, 0.2106, 0.7671], ["O", 0.9587, 0.9063, 0.9044], ["O", 0.2923, 0.8677, 0.5869], ["Ti", 0.6373, 0.6878, 0.5625], ["O", 0.5093, 0.5178, 0.4903], ["Ti", 0.1506, 0.7701, 0.6059], ["O", 0.3037, 0.5202, 0.7108], ["O", 0.4291, 0.1591, 0.6556], ["O", 0.0113, 0.0389, 0.5004], ["O", 0.099, 0.5189, 0.6563], ["O", 0.3725, 0.3619, 0.4503], ["Ti", 0.4028, 0.2921, 0.6128], ["O", 0.8687, 0.8723, 0.4662], ["O", 0.5311, 0.7072, 0.7916], ["O", 0.4676, 0.664, 0.5618], ["O", 0.4987, 0.0681, 0.4886], ["O", 0.195, 0.3464, 0.8761], ["Ti", 0.7321, 0.9767, 0.7008], ["O", 0.7339, 0.2797, 0.7898], ["O", 0.1975, 0.8817, 0.8944], ["Ti", 0.6752, 0.4141, 0.7405], ["Ti", 0.8981, 0.8705, 0.7971], ["Ti", 0.612, 0.0699, 0.9103], ["O", 0.3128, 0.9248, 0.9702], ["O", 0.7439, 0.2717, 0.7024], ["Ti", 0.0743, 0.9812, 0.8662], ["O", 0.3704, 0.7619, 0.8648], ["O", 0.7029, 0.2285, 0.4949], ["Ti", 0.4226, 0.0178, 0.69], ["Ti", 0.3294, 0.0349, 0.791], ["O", 0.1066, 0.4341, 0.7884], ["Ti", 0.9061, 0.2185, 0.7094], ["Ti", 0.2134, 0.5539, 0.7623], ["Ti", 0.6929, 0.9728, 0.6045], ["O", 0.5441, 0.1942, 0.9484], ["O", 0.3605, 0.4701, 0.7973], ["Al", 0.8484, 0.4957, 0.9084], ["O", 0.5906, 0.6324, 0.8647], ["Ti", 0.3375, 0.3447, 0.8365], ["O", 0.2684, 0.6786, 0.8003], ["Ti", 0.4151, 0.7897, 0.6089], ["Ti", 0.4193, 0.6206, 0.8331], ["Ti", 0.0369, 0.2825, 0.8903], ["Ti", 0.9837, 0.747, 0.8995], ["Ti", 0.7141, 0.6027, 0.8079], ["O", 0.9312, 0.2776, 0.8441], ["O", 0.0484, 0.861, 0.5688], ["O", 0.7147, 0.0283, 0.9554], ["O", 0.4866, 0.3096, 0.8594], ["O", 0.7519, 0.8605, 0.657], ["O", 0.712, 0.7234, 0.5079], ["O", 0.9432, 0.0245, 0.825], ["O", 0.2154, 0.7073, 0.4907], ["O", 0.4515, 0.8811, 0.6596], ["O", 0.5898, 0.8421, 0.5849], ["O", 0.2102, 0.9425, 0.8173], ["Al", 0.1631, 0.5907, 0.5234], ["O", 0.3043, 0.0216, 0.7312], ["O", 0.1376, 0.1071, 0.9866], ["O", 0.0841, 0.7988, 0.6587], ["O", 0.8412, 0.4424, 0.6286], ["O", 0.0963, 0.6415, 0.7374], ["O", 0.4749, 0.31, 0.5499], ["O", 0.8694, 0.869, 0.9913], ["O", 0.3829, 0.3632, 0.9824], ["O", 0.4807, 0.959, 0.797], ["O", 0.1338, 0.6606, 0.8781], ["O", 0.6846, 0.6522, 0.6235], ["Ti", 0.9503, 0.3877, 0.7915], ["O", 0.6952, 0.148, 0.861], ["Ti", 0.2705, 0.5131, 0.6545], ["O", 0.7296, 0.414, 0.8821], ["Ti", 0.6051, 0.8513, 0.7844], ["O", 0.935, 0.8401, 0.742], ["O", 0.3706, 0.8752, 0.4619], ["O", 0.0639, 0.1023, 0.6035], ["O", 0.0088, 0.2904, 0.6671], ["O", 0.8764, 0.3701, 0.4625], ["Ti", 0.4621, 0.4898, 0.5471], ["Al", 0.2084, 0.7814, 0.8419], ["Al", 0.0116, 0.7423, 0.7047], ["O", 0.3084, 0.6759, 0.6344], ["O", 0.6135, 0.4595, 0.8003], ["O", 0.8166, 0.4665, 0.9631], ["O", 0.6003, 0.0898, 0.5722], ["O", 0.1955, 0.231, 0.4843], ["O", 0.8608, 0.5199, 0.8148], ["O", 0.2147, 0.5239, 0.9578], ["Ti", 0.9501, 0.4732, 0.6731], ["O", 0.6584, 0.8802, 0.8904], ["O", 0.0671, 0.3392, 0.5705], ["Ti", 0.6513, 0.73, 0.9072], ["Ti", 0.589, 0.2202, 0.682], ["Ti", 0.6462, 0.3275, 0.8441], ["O", 0.3442, 0.5194, 0.8764], ["O", 0.0635, 0.4943, 0.4938], ["O", 0.9833, 0.2549, 0.9479]]}, "structure_after_r2scan": {"lattice_angstrom": [[10.88, 0.0, 0.0], [0.0, 10.88, 0.0], [0.0, 0.0, 30.417]], "sites_fractional": [["Si", 0.971, 0.9817, 0.4523], ["Si", 0.2625, 0.2689, 0.437], ["Si", 0.9878, 0.4683, 0.4491], ["Si", 0.2685, 0.7748, 0.4463], ["Si", 0.4663, 0.9848, 0.4457], ["Si", 0.7694, 0.2757, 0.4482], ["Si", 0.4709, 0.4754, 0.4403], ["Si", 0.7646, 0.7703, 0.4574], ["Si", 0.1181, 0.3768, 0.3972], ["Si", 0.3686, 0.1194, 0.3981], ["Si", 0.1187, 0.8798, 0.4058], ["Si", 0.3704, 0.63, 0.4012], ["Si", 0.6277, 0.3763, 0.4017], ["Si", 0.87, 0.1237, 0.4057], ["Si", 0.6239, 0.8744, 0.4084], ["Si", 0.8746, 0.6257, 0.4109], ["Si", 0.9947, 0.2433, 0.3571], ["Si", 0.2414, 0.9955, 0.3565], ["Si", 0.9978, 0.7479, 0.3609], ["Si", 0.2486, 0.5032, 0.3561], ["Si", 0.5015, 0.2485, 0.3573], ["Si", 0.7464, 0.9983, 0.3598], ["Si", 0.5036, 0.7515, 0.3588], ["Si", 0.7538, 0.5053, 0.3594], ["Si", 0.125, 0.125, 0.313], ["Si", 0.375, 0.375, 0.313], ["Si", 0.125, 0.625, 0.313], ["Si", 0.375, 0.875, 0.313], ["Si", 0.625, 0.125, 0.313], ["Si", 0.875, 0.375, 0.313], ["Si", 0.625, 0.625, 0.313], ["Si", 0.875, 0.875, 0.313], ["Si", 0.0, 0.0, 0.2683], ["Si", 0.25, 0.25, 0.2683], ["Si", 0.0, 0.5, 0.2683], ["Si", 0.25, 0.75, 0.2683], ["Si", 0.5, 0.0, 0.2683], ["Si", 0.75, 0.25, 0.2683], ["Si", 0.5, 0.5, 0.2683], ["Si", 0.75, 0.75, 0.2683], ["Si", 0.125, 0.375, 0.2235], ["Si", 0.375, 0.125, 0.2235], ["Si", 0.125, 0.875, 0.2235], ["Si", 0.375, 0.625, 0.2235], ["Si", 0.625, 0.375, 0.2235], ["Si", 0.875, 0.125, 0.2235], ["Si", 0.625, 0.875, 0.2235], ["Si", 0.875, 0.625, 0.2235], ["Si", 0.0, 0.25, 0.1788], ["Si", 0.25, 0.0, 0.1788], ["Si", 0.0, 0.75, 0.1788], ["Si", 0.25, 0.5, 0.1788], ["Si", 0.5, 0.25, 0.1788], ["Si", 0.75, 0.0, 0.1788], ["Si", 0.5, 0.75, 0.1788], ["Si", 0.75, 0.5, 0.1788], ["Si", 0.125, 0.125, 0.1341], ["Si", 0.375, 0.375, 0.1341], ["Si", 0.125, 0.625, 0.1341], ["Si", 0.375, 0.875, 0.1341], ["Si", 0.625, 0.125, 0.1341], ["Si", 0.875, 0.375, 0.1341], ["Si", 0.625, 0.625, 0.1341], ["Si", 0.875, 0.875, 0.1341], ["Si", 0.9989, 0.0009, 0.0899], ["Si", 0.2525, 0.2488, 0.0893], ["Si", 0.0042, 0.4956, 0.0882], ["Si", 0.2536, 0.7461, 0.088], ["Si", 0.5006, 0.9996, 0.0888], ["Si", 0.7522, 0.2507, 0.0869], ["Si", 0.5029, 0.4982, 0.0888], ["Si", 0.7487, 0.7519, 0.0906], ["Si", 0.1278, 0.3669, 0.0419], ["Si", 0.3826, 0.1288, 0.0441], ["Si", 0.1241, 0.8739, 0.0465], ["Si", 0.3825, 0.6219, 0.0414], ["Si", 0.6271, 0.3773, 0.0415], ["Si", 0.8802, 0.1256, 0.0417], ["Si", 0.6239, 0.874, 0.0438], ["Si", 0.8776, 0.6288, 0.048], ["Si", 0.0336, 0.2149, 0.9954], ["Si", 0.2392, 0.0122, 0.0056], ["Si", 0.9766, 0.7731, 0.003], ["Si", 0.2812, 0.4677, 0.0011], ["Si", 0.4891, 0.2665, 0.9954], ["Si", 0.7701, 0.9786, 0.0011], ["Si", 0.5303, 0.7272, 0.9967], ["Si", 0.7411, 0.527, 0.0024], ["O", 0.5461, 0.3392, 0.7232], ["Ti", 0.1171, 0.2583, 0.6156], ["O", 0.2579, 0.3367, 0.6471], ["O", 0.1227, 0.6365, 0.5748], ["O", 0.409, 0.4696, 0.6111], ["O", 0.8332, 0.989, 0.5721], ["Ti", 0.1877, 0.3381, 0.5307], ["Ti", 0.6834, 0.4781, 0.6236], ["O", 0.2835, 0.4813, 0.532], ["O", 0.6468, 0.6353, 0.9793], ["O", 0.6634, 0.8313, 0.7262], ["O", 0.8906, 0.6535, 0.6836], ["O", 0.6583, 0.5227, 0.6833], ["O", 0.637, 0.5112, 0.5642], ["Ti", 0.1913, 0.5215, 0.8999], ["O", 0.7609, 0.0089, 0.78], ["Ti", 0.996, 0.0108, 0.5584], ["O", 0.4673, 0.0153, 0.9007], ["O", 0.4988, 0.7734, 0.9454], ["O", 0.0281, 0.7174, 0.9568], ["O", 0.2666, 0.245, 0.5743], ["Ti", 0.3737, 0.8853, 0.9158], ["Ti", 0.5689, 0.1821, 0.5244], ["O", 0.5735, 0.069, 0.7159], ["O", 0.7681, 0.784, 0.8101], ["O", 0.3258, 0.2032, 0.808], ["O", 0.6913, 0.0876, 0.6497], ["O", 0.0332, 0.8125, 0.8318], ["O", 0.833, 0.667, 0.9001], ["O", 0.7272, 0.6065, 0.7474], ["O", 0.5874, 0.3279, 0.6307], ["O", 0.013, 0.4687, 0.8993], ["O", 0.9016, 0.4268, 0.7293], ["O", 0.1185, 0.137, 0.8846], ["Ti", 0.8226, 0.1424, 0.8112], ["O", 0.8844, 0.0642, 0.6994], ["Ti", 0.7263, 0.6918, 0.6874], ["O", 0.9547, 0.2185, 0.7659], ["O", 0.9677, 0.9145, 0.9033], ["O", 0.2957, 0.8736, 0.5857], ["Ti", 0.6394, 0.6933, 0.5611], ["O", 0.5113, 0.5209, 0.4894], ["Ti", 0.154, 0.7749, 0.6043], ["O", 0.3118, 0.5279, 0.7101], ["O", 0.4334, 0.1663, 0.6542], ["O", 0.0125, 0.0439, 0.4989], ["O", 0.1026, 0.5255, 0.656], ["O", 0.3731, 0.3643, 0.451], ["Ti", 0.401, 0.2997, 0.6121], ["O", 0.8708, 0.8748, 0.4664], ["O", 0.5407, 0.7175, 0.7917], ["O", 0.4699, 0.6694, 0.5609], ["O", 0.4979, 0.0712, 0.4883], ["O", 0.2028, 0.3565, 0.8755], ["Ti", 0.7367, 0.9827, 0.6982], ["O", 0.7441, 0.2868, 0.7892], ["O", 0.2082, 0.892, 0.8939], ["Ti", 0.6832, 0.4208, 0.7397], ["Ti", 0.9081, 0.8798, 0.7965], ["Ti", 0.6136, 0.0924, 0.9128], ["O", 0.3173, 0.9332, 0.9696], ["O", 0.751, 0.2786, 0.7007], ["Ti", 0.0853, 0.9902, 0.866], ["O", 0.3791, 0.7714, 0.8646], ["O", 0.7039, 0.2311, 0.4941], ["Ti", 0.4285, 0.0254, 0.689], ["Ti", 0.3394, 0.0428, 0.791], ["O", 0.1129, 0.4423, 0.7867], ["Ti", 0.9124, 0.2236, 0.7087], ["Ti", 0.2216, 0.5625, 0.7619], ["Ti", 0.6958, 0.9786, 0.6024], ["O", 0.5493, 0.2106, 0.9499], ["O", 0.3676, 0.4767, 0.7976], ["Al", 0.8562, 0.5023, 0.9096], ["O", 0.598, 0.6317, 0.8631], ["Ti", 0.3462, 0.352, 0.8368], ["O", 0.276, 0.6863, 0.8004], ["Ti", 0.4181, 0.7953, 0.6078], ["Ti", 0.4275, 0.6294, 0.8344], ["Ti", 0.0443, 0.2898, 0.8905], ["Ti", 0.9902, 0.754, 0.8996], ["Ti", 0.7209, 0.6104, 0.8076], ["O", 0.9406, 0.2846, 0.8432], ["O", 0.0551, 0.8662, 0.5659], ["O", 0.7121, 0.0294, 0.9548], ["O", 0.4963, 0.3193, 0.8595], ["O", 0.7549, 0.867, 0.6552], ["O", 0.7119, 0.7267, 0.5064], ["O", 0.9545, 0.0338, 0.8242], ["O", 0.2106, 0.7133, 0.4893], ["O", 0.4548, 0.888, 0.6584], ["O", 0.5923, 0.8482, 0.5835], ["O", 0.2199, 0.9504, 0.8165], ["Al", 0.1649, 0.5964, 0.5222], ["O", 0.3136, 0.0292, 0.7313], ["O", 0.1396, 0.1103, 0.985], ["O", 0.0872, 0.8046, 0.657], ["O", 0.8453, 0.4513, 0.6269], ["O", 0.1068, 0.6514, 0.7362], ["O", 0.4775, 0.3151, 0.5498], ["O", 0.8673, 0.8694, 0.9885], ["O", 0.3819, 0.3672, 0.9824], ["O", 0.4903, 0.9694, 0.7975], ["O", 0.1411, 0.6705, 0.8783], ["O", 0.6857, 0.6586, 0.6232], ["Ti", 0.9575, 0.3934, 0.7906], ["O", 0.7052, 0.1602, 0.8613], ["Ti", 0.2741, 0.5191, 0.6541], ["O", 0.7409, 0.4219, 0.8808], ["Ti", 0.6157, 0.8608, 0.7849], ["O", 0.9448, 0.8492, 0.7413], ["O", 0.3722, 0.8763, 0.4618], ["O", 0.07, 0.106, 0.6022], ["O", 0.0112, 0.2984, 0.6659], ["O", 0.8795, 0.3704, 0.4628], ["Ti", 0.4644, 0.4933, 0.5455], ["Al", 0.2164, 0.7898, 0.8418], ["Al", 0.0176, 0.7492, 0.7039], ["O", 0.3104, 0.6822, 0.6331], ["O", 0.6223, 0.4657, 0.7985], ["O", 0.8193, 0.4702, 0.9632], ["O", 0.6041, 0.0958, 0.5711], ["O", 0.1941, 0.2364, 0.484], ["O", 0.8673, 0.5262, 0.8126], ["O", 0.2185, 0.5292, 0.9578], ["Ti", 0.9533, 0.4781, 0.6722], ["O", 0.6644, 0.8724, 0.8871], ["O", 0.0586, 0.3429, 0.5696], ["Ti", 0.6567, 0.7304, 0.9073], ["Ti", 0.5962, 0.2278, 0.6805], ["Ti", 0.6559, 0.3364, 0.8432], ["O", 0.3524, 0.5299, 0.877], ["O", 0.0703, 0.4892, 0.4941], ["O", 0.9872, 0.2592, 0.947]]}, "definitions": "The barrier for holes is the channel's valence edge less the insulator's, and that for electrons is the insulator's conduction edge less the channel's. By our own rule, the glass's valence edge passes over one filled level for every 20 anions, which in oxides usually puts it 0.2 to 0.7 eV under the highest, and with nitrogen can put it further. Its conduction edge passes over up to as many empty levels that are spread over fewer than ten atoms.", "run_times": ["r²SCAN and HSE06 on the channel's crystal in our DFT code (8 atoms): 26 s on 16 vCPUs (Intel Xeon).", "melt, quench and vibrations of the glass with PET-MAD, 6 runs (106 atoms): 2,330 to 3,290 s each on 4 vCPUs (AMD EPYC).", "r²SCAN relaxation of the glass in our DFT code, 6 runs (106 atoms): 191 to 702 s each on 16 vCPUs (AMD EPYC, Intel Xeon).", "levels of the glass in our DFT code, once with HSE06 and twice with dielectric-dependent PBE0, 6 runs (106 atoms): 245 to 395 s each on 16 vCPUs (AMD EPYC).", "melt and quench of the insulator on the channel with PET-MAD, 10 runs (222 atoms): 589 to 4,146 s each on 16 vCPUs (AMD EPYC, Intel Xeon).", "r²SCAN relaxation of the stack in our DFT code, 10 runs (222 atoms): 184 to 561 s each on 16 vCPUs (AMD EPYC, Intel Xeon)."]}